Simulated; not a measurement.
{"material": "amorphous InGaZnO₄", "defect": "Mg in place of Zn", "method": "These results are calculated by density functional theory, in the hybrid HSE06 unless a key names another functional. The film is modelled by 6 periodic cells, with no surface, which were chosen from 8 for a low energy and a wide gap. First the learned potential PET-MAD-S 1.6 quenched them from the melt at about 60 K/ps, with springs to keep hot anions from pairing. r²SCAN then aged each by keeping whichever of over 100 local disturbances lowered it, and r²SCAN+rVV10 relaxed it to zero stress. Plain r²SCAN then relaxed its atoms once more. Each site is a random Zn atom of a cell. The film only relaxes about the defect, and isn't melted or annealed with it, so an impurity that was there during growth may be bonded otherwise. Our plane-wave PAW DFT code relaxed each charge at fixed volume and spin, first in r²SCAN (500 eV) from distorted starts and from the neighbouring charges' structures, and then in HSE06 (450 eV) from the best of those, at the k-point (¼, ¼, ¼), with Γ too for the band edges. Spin–orbit coupling and zero-point motion are left out. Charged cells have Kumagai and Oba's correction, and vertical levels that of Gake et al., both in our own code, with the film's dielectric constants from perturbation theory in r²SCAN, at Γ in one to three of its cells.", "known_error": "In our tests, mostly on vacancies, H and main-group guests in oxides and nitrides, a site's thermodynamic level in HSE06 moved by 0.05 eV in VASP at the same structures (root mean square), by 0.2 in a cell four times as large, and by 0.2 with 60% more starts, which moved a mean of six sites by 0.1. Most hardly moved, and a few by 1 eV or more. Those starts moved HSE06's vertical levels by 0.4 eV, and formation energies in both HSE06 and r²SCAN by 0.2, apart from two sites in Si₃N₄. Where we compared them, HSE06's gaps of such cells lay from about 1.5 eV under measured ones (SiO₂ and AlN) to about 1 over (Nb₂O₅), so whether a level near an edge is in a real film's gap isn't settled.", "check_against_measurements": "In HSE06, eleven vertical levels in amorphous oxides were 0.9 eV from measured absorption, photoemission and detrapping energies (root mean square), which misses our bar of 0.6, though an absorption also has the attraction that these leave out. The error in a change was 1.2 eV, against 2.1 for predicting none. HSE06's thermodynamic levels in two silicate glasses failed against redox potentials in melts: under 80% of pairs were in order, and changes were worse than predicting none. A melt compensates each charge and these cells don't, and the errors follow the defect's charge, by about 1 eV for each unit.", "definitions": "A level is the Fermi level at which two relaxed charges are equal in energy, whatever barrier lies between them. A vertical level keeps the atoms of its first charge, and has no attraction between electron and hole. Each method's edges are its own highest filled and lowest empty levels of the same cell with nothing added. They can be tail states, and they and the film's own traps can lie on the miscoordinated atoms that a fast quench leaves. U is the level at which a charge gains an electron less that at which it loses one. It is given only at sites where every carrier is on or beside the defect, and the spin on the Mg changes in both steps with no bond between anions made or broken, so its mean needn't be the difference of the mean levels. A carrier counts as spread if under about half of it lies in a sphere of 15 atoms' volume. So small a cell can't hold a shallow, hydrogen-like state. A state with no unpaired electron is spin-restricted. Each method has its own state of each charge, which is the lowest that it found, except that one with a spread carrier has to be 0.7 eV lower to count, and one with a carrier trapped elsewhere 0.5 eV. Charges that weren't tried can be lower, as the film itself can trap further carriers. A bond is any contact within 0.45 Å of the covalent radii's sum that no third atom bridges at over 80°. Formation energies have the Fermi level at the method's own valence edge, and exchange atoms with hcp Mg and hcp Zn. They leave out what the glass itself gained, where undoing the defect shows a gain. If the Mg held all the change, its formal valence would be the charge plus 2. An atom's spin or share is that in its Voronoi cell.", "charges_tried": ["+1", "0", "−1"], "site": "5 of 6", "place_angstrom": [3.66, 4.05, 3.83], "bonds_of_the_Zn_that_was_there_in_r2scan": "O at 1.94, O at 2.00, O at 2.00, O at 2.05 Å", "the_host_cells_atoms_by_number_of_bonds_in_r2scan": {"Ga": {"4": 8, "5": 6, "6": 1}, "In": {"5": 9, "6": 6}, "O": {"3": 26, "4": 33, "5": 1}, "Zn": {"4": 9, "5": 6}}, "structure_before_relaxing_made_from_the_r2scan_host": {"lattice_angstrom": [[10.6, -0.059, 0.395], [-0.066, 11.175, 0.141], [0.393, 0.138, 10.858]], "positions_angstrom": {"Ga1": [1.38, 1.58, 4.5], "Ga2": [7.53, 7.0, 7.79], "Ga3": [9.62, 3.79, 11.62], "Ga4": [6.83, 8.03, 1.94], "Ga5": [9.24, 5.79, 5.77], "Ga6": [1.79, 3.6, 10.09], "Ga7": [7.7, 9.01, 9.91], "Ga8": [8.9, 9.95, 2.84], "Ga9": [10.63, 9.94, 10.48], "Ga10": [6.16, 10.02, 4.34], "Ga11": [10.18, 0.3, 7.82], "Ga12": [4.55, 5.73, 8.02], "Ga13": [0.6, 0.94, 1.08], "Ga14": [3.79, 7.86, 2.95], "Ga15": [2.96, 10.73, 3.1], "In16": [4.74, 8.88, 8.29], "In17": [4.04, 1.18, 6.01], "In18": [5.61, 6.95, 5.17], "In19": [6.97, 5.19, 2.85], "In20": [2.23, 6.42, 6.03], "In21": [8.05, 1.34, 9.71], "In22": [6.56, 4.03, 5.97], "In23": [4.73, 2.64, 8.94], "In24": [10.04, 5.07, 8.82], "In25": [2.7, 0.05, 8.93], "In26": [8.59, 1.82, 3.44], "In27": [10.65, 8.45, 7.77], "In28": [0.81, 7.82, 3.64], "In29": [9.82, 7.12, 0.9], "In30": [0.23, 4.5, 3.02], "O31": [0.6, 2.84, 11.37], "O32": [8.21, 6.08, 9.19], "O33": [2.21, 4.14, 2.46], "O34": [0.51, 6.43, 2.05], "O35": [2.48, 11.25, 4.87], "O36": [0.88, 3.6, 8.49], "O37": [1.32, 8.24, 10.39], "O38": [10.33, 5.34, 10.89], "O39": [8.12, 6.76, 2.06], "O40": [5.58, 7.15, 3.04], "O41": [2.74, 2.77, 5.14], "O42": [0.54, 1.57, 6.31], "O43": [2.83, 6.67, 3.99], "O44": [5.39, 4.55, 9.18], "O45": [3.86, 10.44, 7.25], "O46": [8.47, 1.33, 7.61], "O47": [1.84, 1.09, 2.49], "O48": [6.68, 8.7, 5.5], "O49": [3.15, 2.37, 10.46], "O50": [8.86, 3.96, 2.55], "O51": [7.97, 11.05, 4.67], "O52": [1.2, -0.35, -0.07], "O53": [6.78, 8.56, 8.34], "O54": [3.13, 1.77, 7.86], "O55": [9.65, 8.81, 4.06], "O56": [5.58, 0.54, 4.77], "O57": [8.51, 3.34, 10.25], "O58": [6.19, 5.92, 7.02], "O59": [2.16, 9.14, 2.52], "O60": [5.65, 2.38, 6.96], "O61": [4.06, 10.01, 10.06], "O62": [4.07, 7.58, 6.56], "O63": [4.29, 9.35, 4.07], "O64": [10.51, 2.56, 4.36], "O65": [3.48, 7.29, 1.2], "O66": [7.12, 10.67, 10.28], "O67": [7.86, 2.65, 5.19], "O68": [10.95, 5.73, 5.14], "O69": [5.98, 4.92, 0.96], "O70": [9.68, 0.44, 2.34], "O71": [9.35, 9.18, 1.2], "O72": [4.34, 11.2, 1.99], "O73": [1.4, 8.38, 5.66], "O74": [4.21, 7.08, 9.25], "O75": [0.95, 6.62, 7.83], "O76": [9.0, 7.33, 6.73], "O77": [7.11, 1.85, 1.99], "O78": [5.32, 4.84, 4.45], "O79": [6.61, 8.07, 11.09], "O80": [1.01, 10.21, 8.31], "O81": [9.51, 10.02, 7.08], "O82": [9.87, 11.61, 9.85], "O83": [7.02, 9.69, 2.68], "O84": [9.47, 8.56, 9.65], "O85": [2.6, 5.19, 10.42], "O86": [4.55, 2.83, 2.53], "O87": [6.02, 1.85, 10.33], "O88": [9.13, 4.42, 7.02], "O89": [7.72, 5.6, 4.8], "O90": [3.25, 4.88, 7.04], "Zn91": [2.38, 8.95, 0.52], "Zn92": [7.26, 0.97, 6.08], "Zn93": [7.14, 4.77, 10.0], "Zn94": [3.07, 9.4, 5.75], "Zn95": [8.57, 9.28, 5.63], "Zn96": [1.99, 3.18, 6.99], "Zn97": [5.28, 6.62, 10.97], "Zn98": [5.12, -0.26, 0.12], "Zn99": [5.55, 1.21, 2.92], "Zn100": [2.28, 5.76, 1.36], "Zn101": [5.82, 2.95, 1.01], "Zn102": [2.97, 2.49, 1.53], "Zn103": [9.54, 2.65, 6.36], "Zn104": [2.14, 6.77, 9.43], "Mg105": [3.66, 4.05, 3.83]}}, "gap_in_hse06_ev": 2.5, "gap_in_r2scan_ev": 1.34, "levels": [{"charges": "+1/0", "above_valence_edge_in_hse06_ev": 0.78, "below_conduction_edge_in_hse06_ev": 1.72, "above_valence_edge_in_r2scan_ev": 0.08, "notes_on_hse06": ["Here a carrier lies mainly on the film's atoms beyond the defect's first neighbours at charge +1, in a trap that the film has anyway or that the defect made."]}, {"charges": "0/−1", "above_valence_edge_in_hse06_ev": null, "below_conduction_edge_in_hse06_ev": null, "notes_on_hse06": ["Here there is no value, as a carrier is spread over the cell at charge −1."]}], "states_in_hse06": [{"charge": "+1", "unpaired_electrons": 1, "carriers": "some trapped elsewhere in the film", "lowest_of_the_charges_tried_at_fermi_levels": "below 0.78 eV", "formation_energy_in_r2scan_ev": -2.77, "correction_included_in_hse06_ev": 0.11, "bonds_of_the_added_Mg": "O at 1.98, O at 2.01, O at 2.02, O at 2.10, O at 2.35 Å", "atoms_with_most_spin": [{"atom": "O51", "spin": 0.86, "from_the_added_atom_angstrom": 6.2, "bonds": "Zn at 2.06, Zn at 2.19, In at 2.43 Å"}], "other_minima": [{"uncorrected_energy_over_this_in_hse06_ev": 0.66, "unpaired_electrons": 1, "carriers": "on or beside the defect"}, {"uncorrected_energy_over_this_in_hse06_ev": 0.89, "unpaired_electrons": 1}], "unpaired_electrons_tried_in_either_method": [1], "starts": {"HSE06": 3, "r²SCAN": 16}, "largest_force_ev_per_angstrom": 0.021, "relaxed_positions_of_atoms_that_moved_over_0.15_angstrom": {"Ga10": [5.91, 9.83, 4.33], "In18": [5.34, 6.87, 5.16], "In26": [8.65, 1.98, 3.45], "In28": [0.65, 7.92, 3.63], "O43": [3.22, 6.42, 4.17], "O48": [6.56, 8.59, 5.48], "O51": [8.06, 11.15, 4.88], "O55": [9.55, 8.94, 4.09], "O56": [5.7, 0.41, 4.77], "O63": [4.14, 9.26, 4.09], "O78": [5.45, 4.79, 4.38], "O89": [7.86, 5.5, 4.79], "Zn92": [7.22, 1.06, 6.24], "Zn95": [8.42, 9.15, 5.69]}}, {"charge": "0", "unpaired_electrons": 0, "lowest_of_the_charges_tried_at_fermi_levels": "above 0.78 eV", "formation_energy_in_r2scan_ev": -2.69, "bonds_of_the_added_Mg": "O at 1.99, O at 2.00, O at 2.02, O at 2.12, O at 2.33 Å", "unpaired_electrons_tried_in_either_method": [0], "starts": {"HSE06": 2, "r²SCAN": 8}, "largest_force_ev_per_angstrom": 0.021, "relaxed_positions_of_atoms_that_moved_over_0.15_angstrom": {"In18": [5.43, 6.92, 5.14], "O43": [3.2, 6.45, 4.14], "O89": [7.87, 5.47, 4.79]}}, {"charge": "−1", "unpaired_electrons": 1, "carriers": "some spread over the cell", "bonds_of_the_added_Mg": "O at 1.98, O at 2.00, O at 2.02, O at 2.11, O at 2.32 Å", "atoms_with_most_spin": [{"atom": "In22", "spin": 0.03, "from_the_added_atom_angstrom": 3.6, "bonds": "O at 2.05, O at 2.08, O at 2.15, O at 2.20, O at 2.24 Å"}], "unpaired_electrons_tried_in_either_method": [1], "starts": {"HSE06": 2, "r²SCAN": 12}, "largest_force_ev_per_angstrom": 0.012, "relaxed_positions_of_atoms_that_moved_over_0.15_angstrom": {"In18": [5.44, 6.92, 5.14], "O43": [3.19, 6.44, 4.13], "O89": [7.85, 5.49, 4.8]}}]}